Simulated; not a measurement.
{"material": "monolayer ZrSe₂ on Au(110)", "family": "contacts to monolayer semiconductors", "design": {"channel": "ZrSe2", "contact": "Au", "face": "(110)"}, "system": "monolayer ZrSe₂ on Au(110)", "channel": "ZrSe₂", "contact": "Au", "contact_structure": "fcc", "contact_face": "(110)", "method": "One unstrained sheet on a slab of the contact, relaxed in r²SCAN+rVV10 by our DFT code, with 0.1 eV of Gaussian smearing, from a structure that the learned potential PET-MAD had chosen and relaxed. The Fermi level and the electrostatic potential are from r²SCAN+rVV10 single points in our DFT code. The work of separation is from r²SCAN+rVV10 single points on the whole and its two parts, in our DFT code. The free sheet's HSE06 band edges, from our DFT code, with corrections for spin–orbit coupling and the k-mesh from r²SCAN+rVV10 in VASP 6.6.1 (our patched build), are placed by the electrostatic potential at the sheet's innermost atoms. The values are the cells' weighted mean. The sheet can shift the work function even of this contact's underside, so that is taken from a single point on each bare slab, with the contact's atoms left in place, in r²SCAN+rVV10 in our DFT code. The change in the vacuum level is counted from that bare underside too, so it includes any change that the sheet makes by moving the contact's top atoms.", "check_against_measurements": {"summary": "Against published spectra of 18 monolayers on clean conductors (such as those of Bruix et al.), hole barriers were 0.20 eV off (root mean square, and 0.64 at worst), and the change from one channel to another 0.13 eV off, while three monolayer transistors' electron barriers (Xing et al. and Liu et al.) were 0.16 to 0.63 eV under the calculated ones. The change from one contact to another is much less sure: in those spectra it was 0.23 eV off, no better than predicting no change (0.20), and in devices, mostly of thicker flakes that were calculated as one sheet, it was 0.34 eV off against 0.42, a gain that rests on one laboratory's series, with only 5 of 14 large calculated changes measured at half their size or more. One more measured contact gave no result, as its relaxation didn't settle. A later comparison, with one spectrum each of MoSSe, WSSe, PtTe₂, phosphorene, arsenene and PbI₂ (such as that of Sakano et al.), was worse: their hole barriers were 0.38 eV off (0.73 for phosphorene), and a change of channel 0.41 eV, against 0.73 for predicting none. Beyond those, only the dichalcogenides of Mo and W, PtSe₂, InSe and GaSe were compared. The other properties, the metallic compounds and most of the other contacts weren't.", "properties": {"electron barrier": {"bar": "missed, with an error of 0.23 eV in a change of contact in spectra, against 0.20 for predicting no change, though it met the bar in devices and, over all the spectra, for a change of channel", "least_change_taken_as_resolved": "0.45 eV"}, "hole barrier": {"bar": "missed, with an error of 0.23 eV in a change of contact in spectra, against 0.20 for predicting no change, though it met the bar in devices and, over all the spectra, for a change of channel", "least_change_taken_as_resolved": "0.45 eV"}}, "failed": {"a barrier's change between two contacts, against spectra": "an error in a change of 0.23 eV, against a bar of 0.40 and 0.20 for predicting no change, though it beat that against devices"}}, "limits": "This is an ideal, clean and static contact to an undoped sheet, unlike a metal that is evaporated straight onto one. The free sheet's edges are moved rigidly, which leaves out the contact's screening of the gap and the mixing of their states. Barriers read from transistors can be far lower. Only pure Fe, Co and Ni have spin, and no charge density wave is looked for, though a contact's free top layer can relax into one. A thin slab's work function and the change in its vacuum level swing with its thickness, and the sheet can settle differently on each slab. Here the two slabs' changes are 0.16 eV apart (3.1% of the work function).", "caution": "Some of these results are doubtful; see the notes after them.", "definitions": "The electron barrier is the sheet's conduction edge less the Fermi level, and the hole barrier the Fermi level less its valence edge. The spacing is between the two facing planes of atoms. The work of separation parts the two without letting either relax.", "free_sheet": {"structure": "1T", "lattice_A": [3.792, 3.792], "ionisation_energy_eV": 6.015, "electron_affinity_eV": 4.972}, "values": {"electron_barrier_eV": null, "hole_barrier_eV": null, "work_function_of_slab_underside_eV": 5.047, "vacuum_level_change_on_adding_sheet_eV": 0.032, "rigid_work_of_separation_J_per_m2": 0.778, "spacing_between_outer_planes_A": 2.449}, "cells": [{"contact_thickness": "6 planes", "contact_strains": [0.001, -0.028], "area_A2": 161.91, "weight": 0.5, "values": {"electron_barrier_eV": null, "hole_barrier_eV": null, "work_function_of_slab_underside_eV": 5.077, "vacuum_level_change_on_adding_sheet_eV": -0.047, "rigid_work_of_separation_J_per_m2": 0.765, "spacing_between_outer_planes_A": 2.437}, "largest_force_eV_per_A": 0.02, "structure_from_learned_potential": {"cell_A": [[-1.896, 9.853, 0.0], [-15.169, -6.568, 0.0], [0.0, 0.0, 27.132]], "symbols": ["Zr", "Se", "Se", "Zr", "Se", "Se", "Zr", "Se", "Se", "Zr", "Se", "Se", "Zr", "Se", "Se", "Zr", "Se", "Se", "Zr", "Se", "Se", "Zr", "Se", "Se", "Zr", "Se", "Se", "Zr", "Se", "Se", "Zr", "Se", "Se", "Zr", "Se", "Se", "Zr", "Se", "Se", "Au", "Au", "Au", "Au", "Au", "Au", "Au", "Au", "Au", "Au", "Au", "Au", "Au", "Au", "Au", "Au", "Au", "Au", "Au", "Au", "Au", "Au", "Au", "Au", "Au", "Au", "Au", "Au", "Au", "Au", "Au", "Au", "Au", "Au", "Au", "Au", "Au", "Au", "Au", "Au", "Au", "Au", "Au", "Au", "Au", "Au", "Au", "Au", "Au", "Au", "Au", "Au", "Au", "Au", "Au", "Au", "Au", "Au", "Au", "Au", "Au", "Au", "Au", "Au", "Au", "Au", "Au", "Au", "Au", "Au", "Au", "Au", "Au", "Au", "Au", "Au", "Au", "Au", "Au", "Au", "Au", "Au", "Au", "Au"], "positions_A": [[-16.932, 3.139, 18.419], [-16.917, 5.335, 19.974], [-15.008, 4.207, 16.838], [-18.856, 6.457, 18.506], [-18.801, 8.643, 20.045], [-16.982, 7.546, 16.84], [-13.123, 3.147, 18.467], [-13.159, 5.333, 20.016], [-11.166, 4.24, 16.913], [-15.03, 6.409, 18.405], [-15.054, 8.586, 19.99], [-13.072, 7.491, 16.874], [-16.935, 9.731, 18.458], [-16.928, 11.916, 19.998], [-14.99, 10.802, 16.862], [-11.221, 6.43, 18.535], [-11.245, 8.611, 20.095], [-9.302, 7.546, 16.947], [-13.121, 9.67, 18.506], [-13.165, 11.871, 20.051], [-11.195, 10.772, 16.936], [-7.462, 6.425, 18.583], [-7.439, 8.617, 20.132], [-5.604, 7.541, 16.957], [-9.325, 9.724, 18.584], [-9.331, 11.912, 20.129], [-7.454, 10.833, 16.944], [-11.23, 12.96, 18.566], [-11.253, 15.165, 20.107], [-9.348, 14.082, 16.968], [-3.654, 6.434, 18.5], [-3.628, 8.641, 20.029], [-1.782, 7.509, 16.861], [-5.584, 9.736, 18.558], [-5.528, 11.922, 20.106], [-3.734, 10.836, 16.901], [-7.437, 13.012, 18.569], [-7.424, 15.211, 20.099], [-5.588, 14.099, 16.905], [0.019, -0.028, 14.402], [-0.935, 4.894, 14.372], [-2.555, 1.135, 14.372], [-3.49, 6.044, 14.438], [-5.138, 2.298, 14.446], [-6.794, -1.416, 14.435], [-6.079, 7.247, 14.4], [-7.722, 3.535, 14.42], [-9.369, -0.165, 14.418], [-10.992, -3.918, 14.381], [-10.331, 4.725, 14.408], [-11.955, 0.981, 14.385], [-13.54, -2.804, 14.393], [-14.51, 2.134, 14.361], [-13.072, -5.262, 13.013], [-14.026, -0.345, 12.989], [-0.468, 2.444, 12.994], [-1.432, 7.363, 13.025], [-3.059, 3.603, 13.03], [-4.687, -0.144, 13.029], [-3.984, 8.528, 13.018], [-5.61, 4.788, 13.036], [-7.245, 1.065, 13.035], [-8.876, -2.657, 13.022], [-8.204, 5.982, 13.027], [-9.825, 2.26, 13.02], [-11.445, -1.481, 13.014], [-12.404, 3.44, 13.004], [-10.971, -3.988, 11.456], [-11.919, 0.938, 11.456], [-13.544, -2.815, 11.456], [-14.492, 2.111, 11.456], [-16.117, -1.642, 11.456], [-2.573, 1.173, 11.456], [-17.065, 3.284, 11.456], [-3.521, 6.099, 11.456], [-5.147, 2.346, 11.456], [-6.772, -1.408, 11.456], [-6.095, 7.272, 11.456], [-7.72, 3.519, 11.456], [-9.345, -0.235, 11.456], [-10.293, 4.692, 11.456], [-8.871, -2.698, 9.952], [-9.819, 2.229, 9.952], [-11.445, -1.525, 9.952], [-12.393, 3.402, 9.952], [-14.018, -0.352, 9.952], [-15.643, -4.105, 9.952], [-13.07, -5.278, 9.952], [-16.591, 0.821, 9.952], [-3.047, 3.636, 9.952], [-4.673, -0.117, 9.952], [-3.996, 8.562, 9.952], [-5.621, 4.809, 9.952], [-7.246, 1.056, 9.952], [-8.194, 5.982, 9.952], [-6.772, -1.408, 8.349], [-7.72, 3.519, 8.349], [-9.345, -0.235, 8.349], [-10.293, 4.692, 8.349], [-11.919, 0.938, 8.349], [-13.544, -2.815, 8.349], [-10.971, -3.988, 8.349], [-14.492, 2.111, 8.349], [-0.948, 4.926, 8.349], [-2.573, 1.173, 8.349], [0.0, 0.0, 8.349], [-3.521, 6.099, 8.349], [-5.147, 2.346, 8.349], [-6.095, 7.272, 8.349], [-4.673, -0.117, 7.0], [-5.621, 4.809, 7.0], [-7.246, 1.056, 7.0], [-8.194, 5.982, 7.0], [-9.819, 2.229, 7.0], [-11.445, -1.525, 7.0], [-8.871, -2.698, 7.0], [-12.393, 3.402, 7.0], [-14.018, -0.352, 7.0], [-15.643, -4.105, 7.0], [-13.07, -5.278, 7.0], [-16.591, 0.821, 7.0], [-3.047, 3.636, 7.0], [-3.996, 8.562, 7.0]]}, "structure_after_dft": {"cell_A": [[-1.896, 9.853, 0.0], [-15.169, -6.568, 0.0], [0.0, 0.0, 27.132]], "symbols": ["Zr", "Se", "Se", "Zr", "Se", "Se", "Zr", "Se", "Se", "Zr", "Se", "Se", "Zr", "Se", "Se", "Zr", "Se", "Se", "Zr", "Se", "Se", "Zr", "Se", "Se", "Zr", "Se", "Se", "Zr", "Se", "Se", "Zr", "Se", "Se", "Zr", "Se", "Se", "Zr", "Se", "Se", "Au", "Au", "Au", "Au", "Au", "Au", "Au", "Au", "Au", "Au", "Au", "Au", "Au", "Au", "Au", "Au", "Au", "Au", "Au", "Au", "Au", "Au", "Au", "Au", "Au", "Au", "Au", "Au", "Au", "Au", "Au", "Au", "Au", "Au", "Au", "Au", "Au", "Au", "Au", "Au", "Au", "Au", "Au", "Au", "Au", "Au", "Au", "Au", "Au", "Au", "Au", "Au", "Au", "Au", "Au", "Au", "Au", "Au", "Au", "Au", "Au", "Au", "Au", "Au", "Au", "Au", "Au", "Au", "Au", "Au", "Au", "Au", "Au", "Au", "Au", "Au", "Au", "Au", "Au", "Au", "Au", "Au", "Au", "Au"], "positions_A": [[-16.909, 3.155, 18.342], [-16.895, 5.355, 19.878], [-14.993, 4.225, 16.741], [-18.837, 6.473, 18.391], [-18.787, 8.656, 19.947], [-16.946, 7.56, 16.74], [-13.116, 3.148, 18.366], [-13.126, 5.336, 19.915], [-11.159, 4.243, 16.798], [-14.998, 6.419, 18.324], [-15.016, 8.611, 19.87], [-13.054, 7.491, 16.753], [-16.931, 9.736, 18.35], [-16.908, 11.919, 19.911], [-14.985, 10.823, 16.756], [-11.198, 6.428, 18.407], [-11.216, 8.613, 19.955], [-9.276, 7.543, 16.812], [-13.083, 9.691, 18.374], [-13.123, 11.881, 19.919], [-11.169, 10.788, 16.796], [-7.421, 6.45, 18.456], [-7.417, 8.635, 20.008], [-5.571, 7.563, 16.836], [-9.297, 9.727, 18.432], [-9.302, 11.906, 19.984], [-7.413, 10.845, 16.804], [-11.19, 12.988, 18.433], [-11.217, 15.178, 19.978], [-9.318, 14.103, 16.832], [-3.631, 6.454, 18.392], [-3.61, 8.65, 19.931], [-1.759, 7.536, 16.753], [-5.552, 9.757, 18.442], [-5.512, 11.942, 19.994], [-3.697, 10.854, 16.798], [-7.411, 13.025, 18.429], [-7.4, 15.21, 19.975], [-5.55, 14.126, 16.779], [0.024, -0.037, 14.361], [-0.949, 4.885, 14.32], [-2.555, 1.117, 14.316], [-3.5, 6.03, 14.399], [-5.143, 2.299, 14.398], [-6.793, -1.4, 14.371], [-6.084, 7.235, 14.328], [-7.734, 3.529, 14.345], [-9.377, -0.173, 14.357], [-11.006, -3.91, 14.342], [-10.34, 4.741, 14.343], [-11.961, 0.982, 14.329], [-13.553, -2.807, 14.346], [-14.517, 2.124, 14.309], [-13.077, -5.262, 13.01], [-14.032, -0.351, 12.989], [-0.463, 2.432, 12.994], [-1.435, 7.353, 13.016], [-3.059, 3.592, 13.014], [-4.684, -0.144, 13.01], [-3.973, 8.516, 13.013], [-5.606, 4.78, 13.018], [-7.249, 1.068, 13.012], [-8.89, -2.649, 13.006], [-8.212, 5.985, 13.008], [-9.843, 2.262, 13.005], [-11.461, -1.481, 13.001], [-12.417, 3.447, 13.002], [-10.971, -3.988, 11.468], [-11.919, 0.938, 11.468], [-13.544, -2.815, 11.468], [-14.492, 2.111, 11.468], [-16.117, -1.642, 11.468], [-2.573, 1.173, 11.468], [-17.065, 3.284, 11.468], [-3.521, 6.099, 11.468], [-5.147, 2.346, 11.468], [-6.772, -1.408, 11.468], [-6.095, 7.272, 11.468], [-7.72, 3.519, 11.468], [-9.345, -0.235, 11.468], [-10.293, 4.692, 11.468], [-8.871, -2.698, 10.038], [-9.819, 2.229, 10.038], [-11.445, -1.525, 10.038], [-12.393, 3.402, 10.038], [-14.018, -0.352, 10.038], [-15.643, -4.105, 10.038], [-13.07, -5.278, 10.038], [-16.591, 0.821, 10.038], [-3.047, 3.636, 10.038], [-4.673, -0.117, 10.038], [-3.996, 8.562, 10.038], [-5.621, 4.809, 10.038], [-7.246, 1.056, 10.038], [-8.194, 5.982, 10.038], [-6.772, -1.408, 8.468], [-7.72, 3.519, 8.468], [-9.345, -0.235, 8.468], [-10.293, 4.692, 8.468], [-11.919, 0.938, 8.468], [-13.544, -2.815, 8.468], [-10.971, -3.988, 8.468], [-14.492, 2.111, 8.468], [-0.948, 4.926, 8.468], [-2.573, 1.173, 8.468], [0.0, 0.0, 8.468], [-3.521, 6.099, 8.468], [-5.147, 2.346, 8.468], [-6.095, 7.272, 8.468], [-4.673, -0.117, 7.151], [-5.621, 4.809, 7.151], [-7.246, 1.056, 7.151], [-8.194, 5.982, 7.151], [-9.819, 2.229, 7.151], [-11.445, -1.525, 7.151], [-8.871, -2.698, 7.151], [-12.393, 3.402, 7.151], [-14.018, -0.352, 7.151], [-15.643, -4.105, 7.151], [-13.07, -5.278, 7.151], [-16.591, 0.821, 7.151], [-3.047, 3.636, 7.151], [-3.996, 8.562, 7.151]]}}, {"contact_thickness": "7 planes", "contact_strains": [0.001, -0.028], "area_A2": 161.91, "weight": 0.5, "values": {"electron_barrier_eV": null, "hole_barrier_eV": null, "work_function_of_slab_underside_eV": 5.018, "vacuum_level_change_on_adding_sheet_eV": 0.112, "rigid_work_of_separation_J_per_m2": 0.79, "spacing_between_outer_planes_A": 2.461}, "largest_force_eV_per_A": 0.008, "structure_from_learned_potential": {"cell_A": [[-1.896, 9.853, 0.0], [-15.169, -6.568, 0.0], [0.0, 0.0, 28.632]], "symbols": ["Zr", "Se", "Se", "Zr", "Se", "Se", "Zr", "Se", "Se", "Zr", "Se", "Se", "Zr", "Se", "Se", "Zr", "Se", "Se", "Zr", "Se", "Se", "Zr", "Se", "Se", "Zr", "Se", "Se", "Zr", "Se", "Se", "Zr", "Se", "Se", "Zr", "Se", "Se", "Zr", "Se", "Se", "Au", "Au", "Au", "Au", "Au", "Au", "Au", "Au", "Au", "Au", "Au", "Au", "Au", "Au", "Au", "Au", "Au", "Au", "Au", "Au", "Au", "Au", "Au", "Au", "Au", "Au", "Au", "Au", "Au", "Au", "Au", "Au", "Au", "Au", "Au", "Au", "Au", "Au", "Au", "Au", "Au", "Au", "Au", "Au", "Au", "Au", "Au", "Au", "Au", "Au", "Au", "Au", "Au", "Au", "Au", "Au", "Au", "Au", "Au", "Au", "Au", "Au", "Au", "Au", "Au", "Au", "Au", "Au", "Au", "Au", "Au", "Au", "Au", "Au", "Au", "Au", "Au", "Au", "Au", "Au", "Au", "Au", "Au", "Au", "Au", "Au", "Au", "Au", "Au", "Au", "Au", "Au", "Au", "Au", "Au", "Au", "Au", "Au"], "positions_A": [[-23.427, 1.272, 19.903], [-23.455, 3.45, 21.489], [-21.468, 2.355, 18.375], [-25.332, 4.598, 19.952], [-25.328, 6.781, 21.489], [-23.384, 5.667, 18.36], [-19.618, 1.294, 20.035], [-19.642, 3.472, 21.6], [-17.699, 2.408, 18.447], [-21.517, 4.532, 20.01], [-21.565, 6.735, 21.55], [-19.592, 5.629, 18.436], [-23.417, 7.867, 19.962], [-23.454, 10.049, 21.515], [-21.457, 8.956, 18.412], [-17.722, 4.585, 20.087], [-17.728, 6.773, 21.632], [-15.854, 5.69, 18.442], [-19.626, 7.816, 20.065], [-19.65, 10.023, 21.604], [-17.749, 8.936, 18.461], [-13.98, 4.59, 20.052], [-13.925, 6.78, 21.597], [-12.135, 5.698, 18.392], [-15.837, 7.87, 20.064], [-15.818, 10.07, 21.592], [-13.988, 8.954, 18.396], [-17.755, 11.13, 20.078], [-17.728, 13.324, 21.627], [-15.904, 12.251, 18.446], [-10.162, 4.57, 19.905], [-10.146, 6.763, 21.468], [-8.235, 5.642, 18.332], [-12.083, 7.887, 20.0], [-12.033, 10.075, 21.532], [-10.209, 8.978, 18.335], [-13.951, 11.146, 19.984], [-13.919, 13.351, 21.518], [-12.075, 12.223, 18.349], [-0.027, -0.007, 15.938], [-0.951, 4.948, 15.917], [-2.599, 1.246, 15.922], [-3.562, 6.13, 15.909], [-5.183, 2.385, 15.889], [-6.766, -1.401, 15.899], [-6.118, 7.337, 15.883], [-7.736, 3.536, 15.865], [-9.329, -0.271, 15.873], [-10.951, -4.026, 15.87], [-10.272, 4.661, 15.911], [-11.884, 0.884, 15.942], [-13.536, -2.859, 15.946], [-14.477, 2.088, 15.895], [-13.086, -5.303, 14.534], [-14.006, -0.37, 14.538], [-0.474, 2.473, 14.54], [-1.435, 7.392, 14.53], [-3.055, 3.667, 14.521], [-4.674, -0.076, 14.518], [-4.004, 8.602, 14.527], [-5.634, 4.843, 14.505], [-7.252, 1.059, 14.491], [-8.862, -2.72, 14.496], [-8.197, 5.994, 14.517], [-9.828, 2.201, 14.528], [-11.454, -1.556, 14.532], [-12.379, 3.369, 14.52], [-10.971, -3.988, 12.973], [-11.919, 0.938, 12.973], [-13.544, -2.815, 12.973], [-14.492, 2.111, 12.973], [-16.117, -1.642, 12.973], [-2.573, 1.173, 12.973], [-17.065, 3.284, 12.973], [-3.521, 6.099, 12.973], [-5.147, 2.346, 12.973], [-6.772, -1.408, 12.973], [-6.095, 7.272, 12.973], [-7.72, 3.519, 12.973], [-9.345, -0.235, 12.973], [-10.293, 4.692, 12.973], [-8.871, -2.698, 11.438], [-9.819, 2.229, 11.438], [-11.445, -1.525, 11.438], [-12.393, 3.402, 11.438], [-14.018, -0.352, 11.438], [-15.643, -4.105, 11.438], [-13.07, -5.278, 11.438], [-16.591, 0.821, 11.438], [-3.047, 3.636, 11.438], [-4.673, -0.117, 11.438], [-3.996, 8.562, 11.438], [-5.621, 4.809, 11.438], [-7.246, 1.056, 11.438], [-8.194, 5.982, 11.438], [-6.772, -1.408, 9.953], [-7.72, 3.519, 9.953], [-9.345, -0.235, 9.953], [-10.293, 4.692, 9.953], [-11.919, 0.938, 9.953], [-13.544, -2.815, 9.953], [-10.971, -3.988, 9.953], [-14.492, 2.111, 9.953], [-0.948, 4.926, 9.953], [-2.573, 1.173, 9.953], [0.0, 0.0, 9.953], [-3.521, 6.099, 9.953], [-5.147, 2.346, 9.953], [-6.095, 7.272, 9.953], [-4.673, -0.117, 8.335], [-5.621, 4.809, 8.335], [-7.246, 1.056, 8.335], [-8.194, 5.982, 8.335], [-9.819, 2.229, 8.335], [-11.445, -1.525, 8.335], [-8.871, -2.698, 8.335], [-12.393, 3.402, 8.335], [-14.018, -0.352, 8.335], [-15.643, -4.105, 8.335], [-13.07, -5.278, 8.335], [-16.591, 0.821, 8.335], [-3.047, 3.636, 8.335], [-3.996, 8.562, 8.335], [-2.573, 1.173, 7.0], [-3.521, 6.099, 7.0], [-5.147, 2.346, 7.0], [-6.095, 7.272, 7.0], [-7.72, 3.519, 7.0], [-9.345, -0.235, 7.0], [-6.772, -1.408, 7.0], [-10.293, 4.692, 7.0], [-11.919, 0.938, 7.0], [-13.544, -2.815, 7.0], [-10.971, -3.988, 7.0], [-14.492, 2.111, 7.0], [-16.117, -1.642, 7.0], [-17.065, 3.284, 7.0]]}, "structure_after_dft": {"cell_A": [[-1.896, 9.853, 0.0], [-15.169, -6.568, 0.0], [0.0, 0.0, 28.632]], "symbols": ["Zr", "Se", "Se", "Zr", "Se", "Se", "Zr", "Se", "Se", "Zr", "Se", "Se", "Zr", "Se", "Se", "Zr", "Se", "Se", "Zr", "Se", "Se", "Zr", "Se", "Se", "Zr", "Se", "Se", "Zr", "Se", "Se", "Zr", "Se", "Se", "Zr", "Se", "Se", "Zr", "Se", "Se", "Au", "Au", "Au", "Au", "Au", "Au", "Au", "Au", "Au", "Au", "Au", "Au", "Au", "Au", "Au", "Au", "Au", "Au", "Au", "Au", "Au", "Au", "Au", "Au", "Au", "Au", "Au", "Au", "Au", "Au", "Au", "Au", "Au", "Au", "Au", "Au", "Au", "Au", "Au", "Au", "Au", "Au", "Au", "Au", "Au", "Au", "Au", "Au", "Au", "Au", "Au", "Au", "Au", "Au", "Au", "Au", "Au", "Au", "Au", "Au", "Au", "Au", "Au", "Au", "Au", "Au", "Au", "Au", "Au", "Au", "Au", "Au", "Au", "Au", "Au", "Au", "Au", "Au", "Au", "Au", "Au", "Au", "Au", "Au", "Au", "Au", "Au", "Au", "Au", "Au", "Au", "Au", "Au", "Au", "Au", "Au", "Au", "Au"], "positions_A": [[-23.398, 1.279, 19.867], [-23.417, 3.473, 21.412], [-21.465, 2.347, 18.287], [-25.329, 4.591, 19.888], [-25.307, 6.777, 21.452], [-23.394, 5.678, 18.291], [-19.604, 1.282, 19.932], [-19.622, 3.472, 21.482], [-17.681, 2.395, 18.344], [-21.486, 4.552, 19.901], [-21.526, 6.74, 21.452], [-19.574, 5.647, 18.325], [-23.415, 7.856, 19.898], [-23.424, 10.048, 21.452], [-21.464, 8.947, 18.33], [-17.702, 4.58, 19.954], [-17.711, 6.761, 21.512], [-15.814, 5.702, 18.338], [-19.593, 7.848, 19.958], [-19.624, 10.034, 21.504], [-17.716, 8.96, 18.362], [-13.947, 4.613, 19.969], [-13.918, 6.797, 21.517], [-12.085, 5.707, 18.335], [-15.814, 7.88, 19.956], [-15.812, 10.064, 21.511], [-13.949, 8.99, 18.319], [-17.717, 11.16, 19.981], [-17.72, 13.343, 21.529], [-15.857, 12.27, 18.368], [-10.138, 4.583, 19.893], [-10.132, 6.785, 21.428], [-8.234, 5.651, 18.283], [-12.063, 7.896, 19.924], [-12.021, 10.08, 21.481], [-10.172, 8.982, 18.281], [-13.929, 11.165, 19.934], [-13.918, 13.359, 21.478], [-12.058, 12.252, 18.298], [-0.018, 0.013, 15.884], [-0.963, 4.934, 15.862], [-2.602, 1.233, 15.871], [-3.562, 6.151, 15.857], [-5.182, 2.388, 15.844], [-6.777, -1.4, 15.849], [-6.126, 7.348, 15.853], [-7.743, 3.533, 15.822], [-9.347, -0.271, 15.836], [-10.954, -4.042, 15.835], [-10.268, 4.657, 15.861], [-11.896, 0.875, 15.902], [-13.539, -2.856, 15.906], [-14.484, 2.072, 15.847], [-13.08, -5.302, 14.489], [-14.007, -0.377, 14.494], [-0.477, 2.477, 14.489], [-1.437, 7.394, 14.486], [-3.066, 3.668, 14.483], [-4.683, -0.075, 14.479], [-4.009, 8.608, 14.484], [-5.639, 4.85, 14.48], [-7.256, 1.056, 14.465], [-8.863, -2.724, 14.469], [-8.196, 5.998, 14.487], [-9.83, 2.197, 14.493], [-11.455, -1.564, 14.492], [-12.376, 3.36, 14.488], [-10.971, -3.988, 12.967], [-11.919, 0.938, 12.967], [-13.544, -2.815, 12.967], [-14.492, 2.111, 12.967], [-16.117, -1.642, 12.967], [-2.573, 1.173, 12.967], [-17.065, 3.284, 12.967], [-3.521, 6.099, 12.967], [-5.147, 2.346, 12.967], [-6.772, -1.408, 12.967], [-6.095, 7.272, 12.967], [-7.72, 3.519, 12.967], [-9.345, -0.235, 12.967], [-10.293, 4.692, 12.967], [-8.871, -2.698, 11.465], [-9.819, 2.229, 11.465], [-11.445, -1.525, 11.465], [-12.393, 3.402, 11.465], [-14.018, -0.352, 11.465], [-15.643, -4.105, 11.465], [-13.07, -5.278, 11.465], [-16.591, 0.821, 11.465], [-3.047, 3.636, 11.465], [-4.673, -0.117, 11.465], [-3.996, 8.562, 11.465], [-5.621, 4.809, 11.465], [-7.246, 1.056, 11.465], [-8.194, 5.982, 11.465], [-6.772, -1.408, 10.018], [-7.72, 3.519, 10.018], [-9.345, -0.235, 10.018], [-10.293, 4.692, 10.018], [-11.919, 0.938, 10.018], [-13.544, -2.815, 10.018], [-10.971, -3.988, 10.018], [-14.492, 2.111, 10.018], [-0.948, 4.926, 10.018], [-2.573, 1.173, 10.018], [0.0, 0.0, 10.018], [-3.521, 6.099, 10.018], [-5.147, 2.346, 10.018], [-6.095, 7.272, 10.018], [-4.673, -0.117, 8.434], [-5.621, 4.809, 8.434], [-7.246, 1.056, 8.434], [-8.194, 5.982, 8.434], [-9.819, 2.229, 8.434], [-11.445, -1.525, 8.434], [-8.871, -2.698, 8.434], [-12.393, 3.402, 8.434], [-14.018, -0.352, 8.434], [-15.643, -4.105, 8.434], [-13.07, -5.278, 8.434], [-16.591, 0.821, 8.434], [-3.047, 3.636, 8.434], [-3.996, 8.562, 8.434], [-2.573, 1.173, 7.107], [-3.521, 6.099, 7.107], [-5.147, 2.346, 7.107], [-6.095, 7.272, 7.107], [-7.72, 3.519, 7.107], [-9.345, -0.235, 7.107], [-6.772, -1.408, 7.107], [-10.293, 4.692, 7.107], [-11.919, 0.938, 7.107], [-13.544, -2.815, 7.107], [-10.971, -3.988, 7.107], [-14.492, 2.111, 7.107], [-16.117, -1.642, 7.107], [-17.065, 3.284, 7.107]]}}], "notes_on_the_results": {"why_null": "Values of electron_barrier_eV and hole_barrier_eV that aren't known to be sound are left out.", "notes": ["some of the sheet's atoms lie about a bond's length from the contact's, so mixed states may lie in its gap"]}, "run_times": ["starting structure from the learned potential PET-MAD, 2 runs (123 to 137 atoms): 76 to 86 s each on 16 vCPUs (AMD EPYC).", "r²SCAN+rVV10 relaxation in our DFT code, 2 runs (123 to 137 atoms): 603 to 957 s each on 60 vCPUs (AMD EPYC).", "r²SCAN+rVV10 single point in our DFT code, 2 runs (123 to 137 atoms): 290 to 319 s each on 60 vCPUs (AMD EPYC).", "r²SCAN+rVV10 single points on the whole and its two parts in our DFT code, 2 runs (123 to 137 atoms): 416 to 768 s each on 60 vCPUs (AMD EPYC).", "single point in r²SCAN+rVV10, in our DFT code (84 atoms): 125 s on 16 vCPUs (AMD EPYC).", "single point in r²SCAN+rVV10, in our DFT code (98 atoms): 140 s on 32 vCPUs (Intel Xeon)."]}